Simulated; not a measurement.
{"formula": "Ba5Zn4In", "space_group": "P4/mmm", "property": "orbital make-up of the electronic states", "method": {"name": "r²SCAN, with Löwdin's projections of the states", "program": "our DFT code", "known_error": "In our tests on 61 crystals, our DFT code and VASP agreed within 0.05 eV on a centre and 1 point on a share nine times in ten, but another choice of orbitals often changes a share by 10 to 60% of itself, and typically moves a centre by 0.1 eV, or by 0.3 for an early metal's d and 0.7 for a metal's p."}, "notes": ["Our DFT code projects the states on free atoms' orbitals, made orthogonal by Löwdin's method, and our own script averages over energy, so counts and shares are approximate.", "A shell's centre is the mean energy of the middle 80% of its filled states, over all its element's atoms, and its marks are the means around their 10% and 90% points. Its count includes its share of the bonds, so a formally empty shell has one too.", "In our tests against measurement (in arXiv:1505.05245 and arXiv:2007.11150), r²SCAN put the d states of Zn and Cd 1.6 to 3.2 eV too high.", "Energies are from the Fermi level, and states are counted down to −17 eV. A shell may have gaps between its marks, so its centre is a mean and needn't be a level. Weight in a distant band can pull a mark far out, and the centre too.", "Densities of states are of both spins, and are converged to about 5%, except beside narrow peaks and in dips. Those at the Fermi level are averaged over about 0.1 eV, so beside a steep edge they take in its tail.", "The rest of the states lies in shells that aren't named, such as most elements' outer s, or in no orbital, as between the atoms. Most metals' empty p shells aren't projected on, so their neighbours' counts and shares take in part of that weight.", "The empty d shell of Ba is projected on for the shares, and not for the counts.", "The d shell of Ba is wide enough to take in part of the neighbours' states, so its weight at the Fermi level can be too high.", "These states are calculated without spin–orbit coupling, which would split Ba 5p and In 5p."], "values": {"filled_shells": {"Ba 5p": {"electrons_per_atom": 6.0, "centre_eV": -14.09, "lower_mark_eV": -14.4, "upper_mark_eV": -13.8}, "Zn 3d": {"electrons_per_atom": 10.0, "centre_eV": -7.23, "lower_mark_eV": -7.3, "upper_mark_eV": -7.2}, "In 5s": {"electrons_per_atom": 1.7, "centre_eV": -4.94, "lower_mark_eV": -5.7, "upper_mark_eV": -3.3}, "In 5p": {"electrons_per_atom": 2.7, "centre_eV": -0.95, "lower_mark_eV": -4.9, "upper_mark_eV": -0.2}}, "states_at_the_fermi_level_per_eV_per_atom": 0.68, "mean_states_per_eV_per_atom_in_ranges_from_the_fermi_level": {"−1.5 to 0 eV": 0.7, "−0.3 to 0 eV": 0.81, "0 to 0.3 eV": 0.66, "0 to 1.5 eV": 0.7}, "shares_at_the_fermi_level_percent": {"Ba 5d": 59, "In 5p": 12, "In 5s": 1, "the rest": 28}, "states_at_the_fermi_level_per_eV_per_atom_of_its_element": {"Ba 5d": 0.8, "Zn 3d": 0.005, "In 5s": 0.046, "In 5p": 0.79}}, "structure": {"cell": {"a": 4.107, "c": 20.655}, "sites": [["Ba", "1a", 0, 0, 0], ["Ba", "2g", 0, 0, 0.1968], ["Ba", "2g", 0, 0, 0.3927], ["Zn", "2h", 0.5, 0.5, 0.0969], ["Zn", "2h", 0.5, 0.5, 0.2944], ["In", "1d", 0.5, 0.5, 0.5]], "relaxed_in": "r²SCAN", "starting_structure": "a calculated one from the Alexandria database"}, "ground_state": {"method": "r²SCAN", "program": "our DFT code", "energy_above_hull_meV_per_atom": 50, "magnetic_order": "none"}, "notes_on_the_results": {"notes": ["Within 1.5 eV of the Fermi level the density of states, per eV and atom and averaged over about 0.1 eV, is highest (1.10) at −0.40 eV. It stays above half of that from −1.03 to +1.13 eV. Within 1.5 eV of the Fermi level it is lowest (0.18) at the lower end of that range."]}, "run_times": {"this_property": ["Our DFT code, r²SCAN single point with density of states, 2 runs (10 atoms, 243 k-points, 1,024-point k-mesh for the density of states): 28 s each on 16 vCPUs (AMD EPYC).", "Of these, the runs added for the analysis of the shells (methods run: r²SCAN) used 7.5 vCPU-minutes.", "Of these, the runs added for the analysis of the Fermi level (methods run: r²SCAN) used 7.5 vCPU-minutes.", "A calculation may also rest on runs that weren't added for it."]}}